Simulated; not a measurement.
{"formula": "Sr11Mg2Si10", "space_group": "C2/m", "property": "surface energy and work function", "of": {"face": "(4 0 -5)", "terminations": ["Sr, with 2 Sr (out of Sr3Si) at 0.11 Å, 2 Sr (out of 3 Sr) at 0.30 Å, Si at 0.95 Å, 2 Si at 1.07 Å, Si (out of MgSi) at 1.20 Å and MgSi at 2.33 Å beneath it as cut", "Mg (out of MgSi), with Sr at 0.54 Å, Sr3Si at 0.65 Å, Sr (out of 3 Sr) at 0.83 Å, SrSi (out of Sr3Si) at 1.04 Å and Si at 1.48 Å beneath it as cut"]}, "method": {"name": "r²SCAN on a slab", "program": "dft"}, "notes": ["The cut isn't flat, but goes round some atoms.", "The cut breaks 13.9 Sr–Sr (3.75 to 4.16 Å), 11.2 Sr–Si (3.18 to 3.51 Å), 6.7 Sr–Mg (3.44 to 3.67 Å) and 1.3 Mg–Si (2.93 Å) bonds per nm², for the two new faces together.", "The slab's two sides differ, so its energy and stress are their means, and any pair of numbers is in the order of the terminations.", "The slab is bare and stoichiometric. A learned potential (PET-OMat) chose its cut and starting positions, from which r²SCAN relaxed it, with its middle held."], "caution": "Some of these results are doubtful; see the notes after them.", "structure": {"cell": {"a": 19.695, "b": 4.759, "c": 14.872, "beta": 112.09}, "sites": [["Sr", "2a", 0, 0, 0], ["Sr", "4i", 0.0717, 0, 0.4424], ["Sr", "4i", 0.1441, 0, 0.7162], ["Sr", "4i", 0.294, 0, 0.6223], ["Sr", "4i", 0.3425, 0, 0.8955], ["Sr", "4i", 0.4828, 0, 0.1971], ["Mg", "4i", 0.2801, 0, 0.0828], ["Si", "4i", 0.1113, 0, 0.2366], ["Si", "4i", 0.1433, 0, 0.9297], ["Si", "4i", 0.2398, 0, 0.2532], ["Si", "4i", 0.3307, 0, 0.4205], ["Si", "4i", 0.4544, 0, 0.4163]], "relaxed_in": "r²SCAN", "starting_structure": "a calculated one from the Materials Project", "slab": {"atoms": 92, "thickness_A": 11.6, "surface_cell": {"a": 4.76, "b": 47.04, "gamma": 92.9}}}, "values": {"mean_surface_energy_J_per_m2": null, "work_function_eV": null}, "ground_state": {"method": "r²SCAN", "program": "dft", "energy_above_hull_meV_per_atom": 6, "magnetic_order": "ferromagnetic", "kind_of_order_is_decided_in_this_method": false}, "notes_on_the_results": {"notes": ["More than 3.5 Å below the face, neighbouring atoms move 0.5 Å against each other as the slab relaxes, so it may no longer be a piece of this crystal. So its figures are unreliable, and none is given as a value.", "The remaining notes are on the crystal's structure and ground state.", "The magnetic order is undecided, since no order with opposed spins was tried. DFT often gives a metal weak moments that the real one lacks, so this one's may not be real."], "on_the_method": {"known_error": "None applies, since it gives no value."}}, "run_times": {"this_property": ["The learned potential PET-OMat, first guess at the structure, which DFT may not use (23 atoms): 9 s on 4 vCPUs (AMD EPYC).", "The learned potential PET-OMat, screening and relaxations of candidate slabs, 5 runs: from 9 s (at most 96 atoms) to 7.3 min (at most 96 atoms, 15 faces) on 16 vCPUs, summing to 11 min.", "r²SCAN relaxation in a fixed cell, 2 runs (92 atoms, 8 k-points, spin-polarised, cell with vacuum): 14 min (8 steps) and 18 min (6 steps) on 32 vCPUs (Intel Xeon).", "r²SCAN relaxation in a fixed cell, 4 runs (spin-polarised, cell with vacuum): from 2.0 min (23 atoms, 32 k-points, 5 steps) to 6.5 min (46 atoms, 16 k-points, 5 steps) on 16 vCPUs, summing to 17 min.", "r²SCAN single point, 2 runs (92 atoms, 24 k-points, spin-polarised, cell with vacuum): 7.6 to 10 min each on 32 vCPUs.", "r²SCAN single point, 9 runs (spin-polarised): from 1.8 min (46 atoms, 36 k-points, cell with vacuum) to 18 min (23 atoms, 552 k-points) on 16 vCPUs, summing to 42 min.", "Together these used 46 vCPU-hours.", "These runs were for 6 cuts of its faces together."]}}